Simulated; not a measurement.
{"formula": "CaLaAsSe", "space_group": "R3m", "property": "band gap", "method": {"name": "HSE06, without phonons or spin–orbit coupling, but for the values that name the coupling", "program": "dft", "known_error": "In our tests on 150 semiconductors to which it gave 1 to 4 eV, HSE06 missed the measured gap by 0.3 eV on average, and was up to about 1 eV too narrow in ionic ones."}, "notes": ["In our tests on 16 gaps under 4 eV, HSE06 with the coupling was 0.2 eV narrower than measured on average, and it can be 1 eV narrower in an ionic crystal.", "Coordinates of k are in the reciprocal axes of the conventional cell."], "structure": {"cell": {"a": 4.316, "c": 20.843}, "sites": [["Ca", "3a", 0, 0, 0], ["La", "3a", 0, 0, 0.4926], ["As", "3a", 0, 0, 0.7477], ["Se", "3a", 0, 0, 0.2493]], "relaxed_in": "r²SCAN+rVV10", "starting_structure": "a calculated one from the Alexandria database"}, "values": {"band_gap_eV": 1.29, "gap_type": "indirect", "valence_top_at": "Γ", "conduction_bottom_at": "zone-boundary point k = (0, 0.5, 1)", "least_direct_gap_eV": 1.79, "least_direct_gap_at": "zone-boundary point k = (0, 0.5, 1)", "band_gap_with_spin_orbit_eV": 1.2}, "ground_state": {"method": "r²SCAN+rVV10", "program": "dft", "energy_above_hull_meV_per_atom": 67, "band_gap_eV": 1.04, "magnetic_order": "none"}, "notes_on_the_results": {"notes": ["The gap with spin–orbit coupling is HSE06's, less the 0.09 eV that the coupling takes from the gap in r²SCAN on this structure."]}, "run_times": {"this_property": ["HSE06 single point with band energies (4 atoms, 196 k-points, bands at 2 k-points): 29 s on 16 vCPUs (AMD EPYC).", "r²SCAN single point, 2 runs (4 atoms): 6 s (108 k-points) and 10 s (392 k-points) on 4 vCPUs (AMD EPYC).", "r²SCAN single point with band energies, 2 runs (4 atoms, 108 k-points): 7 s (bands at 8 k-points) and 10 s (bands at 68 k-points) on 4 vCPUs (AMD EPYC).", "r²SCAN+SOC single point with band energies (4 atoms, 108 k-points, with a search for the band edges over many further k-points): 12 s on 16 vCPUs (AMD EPYC).", "Together these used 13 vCPU-minutes.", "Of these, the runs added for a study of the band edges with spin–orbit coupling (methods run: r²SCAN, r²SCAN+SOC) used 5.4 vCPU-minutes.", "A calculation may also rest on runs that weren't added for it."]}}